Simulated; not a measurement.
{"formula": "Cu2CdGeS4", "space_group": "Pmn2_1", "property": "relaxed structure and ground state", "method": {"name": "optB86b-vdW", "program": "VASP 6.6.1", "in_general": "The crystal is relaxed with density functional theory in VASP, a plane-wave PAW code, using optB86b-vdW, a nonlocal van der Waals functional, with spin. DFT starts from a learned potential's guess (PET-MAD or PET-OMat) where that lies near the starting structure, and from the starting structure too where the guess goes far. A few collinear magnetic orders are tried wherever a moment survives, and the relaxation keeps the starting symmetry unless such an order lowers it. All this is at 0 K, for perfectly ordered crystals, without zero-point energy, spin–orbit coupling or a Hubbard U. VASP gives the energies, forces and stresses, and our own optimiser moves the atoms and the cell, with the stress corrected for the finite cutoff."}, "values": {"volume_Å3_per_atom": 19.93, "density_g_per_cm3": 4.59, "formation_energy_eV_per_atom": -0.439, "band_gap_eV": 0.38, "least_direct_gap_eV": 0.38, "magnetic_order": "none"}, "structure": {"cell": {"a": 7.712, "b": 6.55, "c": 6.311}, "sites": [["Cu", "4b", 0.2488, 0.1728, 0], ["Cd", "2a", 0, 0.3434, 0.4973], ["Ge", "2a", 0, 0.6766, 0.9948], ["S", "2a", 0, 0.3423, 0.9004], ["S", "2a", 0, 0.7052, 0.3536], ["S", "4b", 0.2319, 0.8458, 0.862]], "relaxed_in": "optB86b-vdW", "starting_structure": "a measured one from the Crystallography Open Database", "before_relaxation": {"space_group": "Pmn2_1", "cell": {"a": 7.692, "b": 6.555, "c": 6.299}, "sites": [["Cu", "4b", 0.248, 0.176, 0], ["Cd", "2a", 0, 0.348, 0.495], ["Ge", "2a", 0, 0.679, 0.99], ["S", "2a", 0, 0.351, 0.894], ["S", "2a", 0, 0.699, 0.338], ["S", "4b", 0.226, 0.844, 0.859]]}}, "measured": ["Measured at an unlisted temperature: a = 7.692 Å, b = 6.555 Å and c = 6.299 Å (Parthé et al., Acta Crystallographica B 25, 1164, 1969; COD 2107119). The relaxed volume is 0.4% larger. In the measured cell, the relaxed fractional coordinates put every atom within 0.09 Å of its measured place."], "notes_on_the_results": {"notes": ["Relaxed Cu₂CdGeS₄: space group Pmn2_1, 16 atoms in the primitive cell, 19.93 Å³ per atom, 4.59 g/cm³", "Neighbours: Cu has 4 S (2 at 2.29, 1 at 2.30 and 1 at 2.32 Å) [CuS₄ tetrahedron, angles 103 to 115°]. Cd has 4 S (2 at 2.54 and 2 at 2.56 Å) [CdS₄ tetrahedron]. Ge has 4 S at 2.27 Å [GeS₄ tetrahedron, angles 104 to 112°]. S1 has 1 Ge at 2.27 Å, 2 Cu at 2.30 Å and 1 Cd at 2.54 Å. S2 has 1 Ge at 2.27 Å, 2 Cu at 2.29 Å and 1 Cd at 2.54 Å. S3 has 1 Ge at 2.27 Å, 2 Cu at 2.29 and 2.32 Å and 1 Cd at 2.56 Å. The shortest Cu–Cd distance is 3.71 Å, Cu–Ge 3.77 Å, Cd–Ge 3.82 Å and Cu–Cu 3.84 Å.", "Formation energy: −0.439 eV per atom, from fcc Cu (space group Fm-3m), hcp Cd (space group P6_3/mmc), Ge (space group Fd-3m) and orthorhombic S₈ (space group Fddd).", "Magnetism: no moments survive from a start with parallel spins.", "Band gap (optB86b-vdW): 0.38 eV, direct, at Γ."]}, "run_times": {"this_calculation": ["VASP, optB86b-vdW single point, 3 runs (16 atoms): from 53 s (3×3×3 k-mesh, spin-polarised, light settings) to 74 s (64 k-points) on 32 vCPUs, summing to 3.2 min.", "The learned potential PET-OMat, finite-difference Hessian to precondition DFT's relaxation (16 atoms): 9 s on 4 vCPUs (Intel Xeon).", "VASP, optB86b-vdW relaxation (16 atoms, 36 k-points, 3 steps): 7.2 min on 32 vCPUs (AMD EPYC).", "VASP, optB86b-vdW single point with band energies (16 atoms, 72 k-points, bands at 99 k-points): 2.5 min on 32 vCPUs (AMD EPYC).", "Together these used 6.9 vCPU-hours."]}}